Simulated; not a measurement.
{"formula": "LaFe4Sb12", "space_group": "Im-3", "property": "the elastic constants, and the bulk, shear and Young's moduli", "method": {"name": "small strains, starting from the crystal as relaxed in vdW-DF-cx", "program": "VASP 6.6.1", "run_in": "vdW-DF-cx", "as_run": ["VASP strained the relaxed crystal, in vdW-DF-cx."], "in_general": "The cell is strained slightly along each independent direction, its atoms are relaxed, and the elastic constants are read from the stresses, in the ground state's own method and magnetic order. The moduli are Hill's means for a dense polycrystal at 0 K. They say how a perfect crystal gives at first, and nothing of when it yields or breaks. Our DFT code, VASP or ABINIT gives the forces and stresses, and our own scripts fit the constants to them. Outside our DFT code they also relax the atoms, and they correct VASP's stress for its cutoff."}, "notes": ["VASP strained the relaxed crystal, in vdW-DF-cx."], "caution": "Some of these results are doubtful; see the notes after them.", "structure": {"cell": {"a": 9.082}, "sites": [["La", "2a", 0, 0, 0], ["Fe", "8c", 0.25, 0.25, 0.25], ["Sb", "24g", 0, 0.163, 0.3354]], "relaxed_in": "vdW-DF-cx", "starting_structure": "a calculated one from the Materials Project"}, "values": {"bulk_modulus_in_GPa": null, "shear_modulus_in_GPa": null, "Young's_modulus_in_GPa": null}, "notes_on_the_results": {"notes": ["Stiffness: no reliable result. A strained cell lies 0.8 meV per atom higher than it would if its stress were linear in the strain, so the stresses give no reliable elastic constants. That can happen where a strain lets an open shell's orbitals or spins settle into another state, or where the crystal is near an instability.", "A linear fit to the stresses all the same gives, in GPa, C₁₁ = 209, C₁₂ = 37.5, C₄₄ = 47.3 (atoms relaxed under strains of about 2%). Hill's mean of those gives a bulk modulus of 94.5 GPa and a shear modulus of 60.1 GPa. These numbers may be far off, and don't count as results."]}, "run_times": {"this_calculation": ["The learned potential PET-OMat, finite-difference Hessian to precondition DFT's relaxation, 4 runs (17 atoms): 12 to 23 s each on 4 vCPUs (AMD EPYC), summing to 70 s.", "VASP, vdW-DF-cx relaxation in a fixed cell for the elastic constants, 4 runs (17 atoms, 8×8×8 k-mesh, spin-polarised): from 21 min (2 steps) to 5.4 h (3 steps) on 32 vCPUs, summing to 12 h.", "Together these used 400 vCPU-hours."]}}